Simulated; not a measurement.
{"formula": "La6PdGa3", "space_group": "Pnnm", "property": "Bader charges", "method": {"name": "r²SCAN, with Bader's analysis of the density", "program": "our DFT code", "known_error": "In our tests on over 100 crystals, our DFT code's and VASP's mean charges of an element differed by 0.01 e in the median, and by about 0.3 e at most, in perchlorates, where our DFT code's match a calculation with all the electrons."}, "notes": ["Sites are numbered by element in the order of the structure's list, and are given only where an element's atoms differ by 0.05 e or more.", "A Bader charge is not an oxidation state: in a salt it's usually smaller, and in an alloy it also counts how the atoms share the space.", "Our own script averages the atoms' charges, and gives any maximum of the density on a bond between two like atoms of a non-metal or metalloid to those atoms.", "Electrons between the atoms, as in an electride, count as an atom's unless the density has a maximum there."], "values": {"mean_charges_e": {"La": 1.09, "Pd": -1.74, "Ga": -1.6}, "charges_of_unlike_sites_e": {"La1": 1.15, "La2": 1.08, "La3": 1.04}, "mean_basin_volumes_Å3": {"La": 26.4, "Pd": 29.2, "Ga": 34.5}}, "structure": {"cell": {"a": 9.462, "b": 11.43, "c": 5.384}, "sites": [["La", "4g", 0.0022, 0.2425, 0], ["La", "4g", 0.3311, 0.4418, 0], ["La", "4g", 0.335, 0.0485, 0], ["Pd", "2a", 0, 0, 0], ["Ga", "2c", 0, 0.5, 0], ["Ga", "4g", 0.3291, 0.749, 0]], "relaxed_in": "r²SCAN", "starting_structure": "a calculated one from the Alexandria database"}, "ground_state": {"method": "r²SCAN", "program": "our DFT code", "energy_above_hull_meV_per_atom": 91, "magnetic_order": "none"}, "run_times": {"this_property": ["Our DFT code, r²SCAN single point with Bader charges (20 atoms, 168 k-points): 45 s on 16 vCPUs (Intel Xeon)."]}}